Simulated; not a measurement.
{"formula": "La3MoO7", "space_group": "Cmcm", "property": "infrared spectrum", "method": {"name": "r²SCAN+U (U = 2.7 eV on Mo), from the harmonic vibrations at Γ and the Born charges, with those charges from Berry phases, and with the electronic permittivity in HSE06", "program": "dft", "known_error": "In our tests of r²SCAN on 200 measured infrared and Raman lines of 41 crystals, half of the frequencies were within 1.6% and nine in ten within 7%, soft ones worst, but no intensity was compared with a measurement; none of those tests was on a magnet."}, "notes": ["In our tests HSE06's electronic permittivity was 5% below the measured one in MnO, and 7 to 25% below PBEsol+U's in four oxides.", "By symmetry, the optical modes are 8Ag + 8B1g + 4B2g + 7B3g, seen in Raman spectra alone; 10B1u + 11B2u + 9B3u, seen in infrared spectra alone; and 6Au, seen in neither.", "Only a few kinds of bond are examined in naming a mode's motion, so it may also stretch others.", "The lines are at their harmonic, transverse frequencies, and a negative one is imaginary. Stability away from Γ wasn't calculated. Intensities are areas, averaged over directions and for a mole of the formula as it's written. A relative one has the largest as 100, and is null where symmetry forbids the line. Brackets give the direction of the field that is absorbed. Only the main shares of the kinetic energy are given.", "The remaining notes are on the crystal's structure and ground state.", "The gap in r²SCAN+U may be too narrow, but a U on Mo or W can also open a gap in a crystal that is really a metal.", "r²SCAN+U can choose the wrong magnetic order, or give one to a crystal that really has none.", "A U can give moments to a compound with one d electron that really has none, as it does the metal SrVO₃, and VO₂, whose ions really pair."], "structure": {"cell": {"a": 7.719, "b": 10.992, "c": 7.814}, "sites": [["La", "4a", 0, 0, 0], ["La", "8g", 0.2332, 0.2674, 0.25], ["Mo", "4b", 0, 0.5, 0], ["O", "4c", 0, 0.133, 0.25], ["O", "4c", 0, 0.4411, 0.25], ["O", "4c", 0, 0.871, 0.25], ["O", "16h", 0.189, 0.3812, 0.527]], "relaxed_in": "r²SCAN+U (U = 2.7 eV on Mo)", "starting_structure": "a calculated one from the Alexandria database"}, "values": {"infrared_active_lines": 30, "strongest_line_cm-1": null, "as_calculated_for_the_unstable_structure": {"strongest_line_cm-1": 347, "its_intensity_km_per_mol": 2689, "total_intensity_km_per_mol": 14622, "highest_polar_longitudinal_frequency_cm-1": 679, "lines": [{"frequency_cm-1": -221, "symmetry": "B2g", "relative_intensity": null, "raman_active": true, "kinetic_energy": "O 73%, La 27%", "motion": "stretches Mo–O"}, {"frequency_cm-1": -44, "symmetry": "B1g", "relative_intensity": null, "raman_active": true, "kinetic_energy": "La 51%, O 49%"}, {"frequency_cm-1": 30, "symmetry": "Au", "relative_intensity": null, "raman_active": false, "kinetic_energy": "La 93%"}, {"frequency_cm-1": 36, "symmetry": "B3u (∥ a)", "relative_intensity": 7, "raman_active": false, "kinetic_energy": "La 86%"}, {"frequency_cm-1": 75, "symmetry": "B2u (∥ b)", "relative_intensity": 10, "raman_active": false, "kinetic_energy": "La 69%, Mo 21%"}, {"frequency_cm-1": 83, "symmetry": "Au", "relative_intensity": null, "raman_active": false, "kinetic_energy": "La 89%"}, {"frequency_cm-1": 89, "symmetry": "B1u (∥ c)", "relative_intensity": 7, "raman_active": false, "kinetic_energy": "Mo 58%, La 38%"}, {"frequency_cm-1": 103, "symmetry": "B3u (∥ a)", "relative_intensity": 31, "raman_active": false, "kinetic_energy": "La 77%, O 23%"}, {"frequency_cm-1": 107, "symmetry": "B1g", "relative_intensity": null, "raman_active": true, "kinetic_energy": "La 73%, O 27%"}, {"frequency_cm-1": 111, "symmetry": "B1u (∥ c)", "relative_intensity": 4, "raman_active": false, "kinetic_energy": "La 73%, Mo 26%"}, {"frequency_cm-1": 122, "symmetry": "Ag", "relative_intensity": null, "raman_active": true, "kinetic_energy": "La 99%"}, {"frequency_cm-1": 129, "symmetry": "B1u (∥ c)", "relative_intensity": 0, "raman_active": false, "kinetic_energy": "La 94%"}, {"frequency_cm-1": 143, "symmetry": "B1g", "relative_intensity": null, "raman_active": true, "kinetic_energy": "La 70%, O 30%"}, {"frequency_cm-1": 145, "symmetry": "B2u (∥ b)", "relative_intensity": 60, "raman_active": false, "kinetic_energy": "O 73%, La 24%"}, {"frequency_cm-1": 148, "symmetry": "Au", "relative_intensity": null, "raman_active": false, "kinetic_energy": "O 47%, Mo 43%"}, {"frequency_cm-1": 152, "symmetry": "B3u (∥ a)", "relative_intensity": 8, "raman_active": false, "kinetic_energy": "La 49%, Mo 30%, O 20%"}, {"frequency_cm-1": 160, "symmetry": "B1u (∥ c)", "relative_intensity": 0, "raman_active": false, "kinetic_energy": "O 77%, Mo 21%"}, {"frequency_cm-1": 164, "symmetry": "B2g", "relative_intensity": null, "raman_active": true, "kinetic_energy": "O 96%"}, {"frequency_cm-1": 180, "symmetry": "B3g", "relative_intensity": null, "raman_active": true, "kinetic_energy": "La 97%"}, {"frequency_cm-1": 185, "symmetry": "Ag", "relative_intensity": null, "raman_active": true, "kinetic_energy": "La 85%, O 15%"}, {"frequency_cm-1": 191, "symmetry": "B1u (∥ c)", "relative_intensity": 44, "raman_active": false, "kinetic_energy": "O 50%, Mo 43%"}, {"frequency_cm-1": 192, "symmetry": "B2u (∥ b)", "relative_intensity": 0, "raman_active": false, "kinetic_energy": "La 91%"}, {"frequency_cm-1": 210, "symmetry": "B2u (∥ b)", "relative_intensity": 0, "raman_active": false, "kinetic_energy": "La 46%, O 32%, Mo 21%"}, {"frequency_cm-1": 221, "symmetry": "B2u (∥ b)", "relative_intensity": 7, "raman_active": false, "kinetic_energy": "La 45%, Mo 35%, O 20%"}, {"frequency_cm-1": 224, "symmetry": "B2g", "relative_intensity": null, "raman_active": true, "kinetic_energy": "La 68%, O 32%"}, {"frequency_cm-1": 231, "symmetry": "B1g", "relative_intensity": null, "raman_active": true, "kinetic_energy": "O 99%"}, {"frequency_cm-1": 245, "symmetry": "Ag", "relative_intensity": null, "raman_active": true, "kinetic_energy": "O 99%"}, {"frequency_cm-1": 246, "symmetry": "B1u (∥ c)", "relative_intensity": 66, "raman_active": false, "kinetic_energy": "O 79%"}, {"frequency_cm-1": 259, "symmetry": "B1u (∥ c)", "relative_intensity": 13, "raman_active": false, "kinetic_energy": "O 95%"}, {"frequency_cm-1": 260, "symmetry": "B3u (∥ a)", "relative_intensity": 3, "raman_active": false, "kinetic_energy": "O 94%"}, {"frequency_cm-1": 264, "symmetry": "B2u (∥ b)", "relative_intensity": 4, "raman_active": false, "kinetic_energy": "Mo 49%, La 30%, O 21%"}, {"frequency_cm-1": 280, "symmetry": "B2u (∥ b)", "relative_intensity": 46, "raman_active": false, "kinetic_energy": "O 85%"}, {"frequency_cm-1": 289, "symmetry": "B1u (∥ c)", "relative_intensity": 17, "raman_active": false, "kinetic_energy": "O 84%"}, {"frequency_cm-1": 292, "symmetry": "Au", "relative_intensity": null, "raman_active": false, "kinetic_energy": "O 89%"}, {"frequency_cm-1": 292, "symmetry": "B3g", "relative_intensity": null, "raman_active": true, "kinetic_energy": "O 100%"}, {"frequency_cm-1": 305, "symmetry": "Ag", "relative_intensity": null, "raman_active": true, "kinetic_energy": "O 85%, La 15%"}, {"frequency_cm-1": 309, "symmetry": "B1g", "relative_intensity": null, "raman_active": true, "kinetic_energy": "O 99%"}, {"frequency_cm-1": 313, "symmetry": "B3u (∥ a)", "relative_intensity": 12, "raman_active": false, "kinetic_energy": "O 88%"}, {"frequency_cm-1": 331, "symmetry": "B3g", "relative_intensity": null, "raman_active": true, "kinetic_energy": "O 100%"}, {"frequency_cm-1": 339, "symmetry": "Au", "relative_intensity": null, "raman_active": false, "kinetic_energy": "O 55%, Mo 42%"}, {"frequency_cm-1": 347, "symmetry": "B3u (∥ a)", "relative_intensity": 100, "raman_active": false, "kinetic_energy": "O 75%, Mo 19%"}, {"frequency_cm-1": 355, "symmetry": "B3g", "relative_intensity": null, "raman_active": true, "kinetic_energy": "O 100%"}, {"frequency_cm-1": 358, "symmetry": "B2u (∥ b)", "relative_intensity": 4, "raman_active": false, "kinetic_energy": "O 89%"}, {"frequency_cm-1": 365, "symmetry": "B2g", "relative_intensity": null, "raman_active": true, "kinetic_energy": "O 99%"}, {"frequency_cm-1": 368, "symmetry": "B1g", "relative_intensity": null, "raman_active": true, "kinetic_energy": "O 95%"}, {"frequency_cm-1": 374, "symmetry": "B2u (∥ b)", "relative_intensity": 43, "raman_active": false, "kinetic_energy": "O 61%, Mo 35%", "motion": "stretches Mo–O"}, {"frequency_cm-1": 374, "symmetry": "Ag", "relative_intensity": null, "raman_active": true, "kinetic_energy": "O 100%"}, {"frequency_cm-1": 384, "symmetry": "Ag", "relative_intensity": null, "raman_active": true, "kinetic_energy": "O 100%"}, {"frequency_cm-1": 395, "symmetry": "B1u (∥ c)", "relative_intensity": 9, "raman_active": false, "kinetic_energy": "O 87%", "motion": "stretches Mo–O"}, {"frequency_cm-1": 421, "symmetry": "B3u (∥ a)", "relative_intensity": 0, "raman_active": false, "kinetic_energy": "O 77%, Mo 19%"}, {"frequency_cm-1": 424, "symmetry": "B2u (∥ b)", "relative_intensity": 6, "raman_active": false, "kinetic_energy": "O 94%"}, {"frequency_cm-1": 435, "symmetry": "B1g", "relative_intensity": null, "raman_active": true, "kinetic_energy": "O 100%"}, {"frequency_cm-1": 438, "symmetry": "B3u (∥ a)", "relative_intensity": 12, "raman_active": false, "kinetic_energy": "O 97%"}, {"frequency_cm-1": 455, "symmetry": "B3g", "relative_intensity": null, "raman_active": true, "kinetic_energy": "O 99%"}, {"frequency_cm-1": 473, "symmetry": "Au", "relative_intensity": null, "raman_active": false, "kinetic_energy": "O 95%", "motion": "stretches Mo–O"}, {"frequency_cm-1": 511, "symmetry": "Ag", "relative_intensity": null, "raman_active": true, "kinetic_energy": "O 100%"}, {"frequency_cm-1": 518, "symmetry": "B1u (∥ c)", "relative_intensity": 6, "raman_active": false, "kinetic_energy": "O 100%", "motion": "stretches Mo–O"}, {"frequency_cm-1": 528, "symmetry": "B2u (∥ b)", "relative_intensity": 9, "raman_active": false, "kinetic_energy": "O 90%"}, {"frequency_cm-1": 536, "symmetry": "B3g", "relative_intensity": null, "raman_active": true, "kinetic_energy": "O 99%", "motion": "stretches Mo–O"}, {"frequency_cm-1": 540, "symmetry": "B3u (∥ a)", "relative_intensity": 14, "raman_active": false, "kinetic_energy": "O 99%"}, {"frequency_cm-1": 574, "symmetry": "B1g", "relative_intensity": null, "raman_active": true, "kinetic_energy": "O 100%"}, {"frequency_cm-1": 698, "symmetry": "Ag", "relative_intensity": null, "raman_active": true, "kinetic_energy": "O 100%", "motion": "stretches Mo–O"}, {"frequency_cm-1": 731, "symmetry": "B3g", "relative_intensity": null, "raman_active": true, "kinetic_energy": "O 100%", "motion": "stretches Mo–O"}]}}, "ground_state": {"method": "r²SCAN+U", "program": "dft", "energy_above_hull_meV_per_atom": 19, "magnetic_order": "antiferromagnetic"}, "notes_on_the_results": {"notes": ["No line or strength counts as a value, since the structure is unstable.", "The Born charges, as means over directions and each element's atoms, are 4.27 for La, 7.10 for Mo and −2.84 for O. A line's dipole needn't follow from the mean Born charges, since their principal values run from −5.03 to −1.63 for O.", "An imaginary frequency means that in r²SCAN+U the crystal would distort along that vibration. Moving the atoms along the vibration at 221i cm⁻¹ would lower the space group to C2/c.", "The remaining notes are on the crystal's structure and ground state.", "The crystal lies 19 meV per atom above another structure of this formula, one from the Materials Project in space group P2_12_12_1."]}, "run_times": {"this_property": ["r²SCAN+U finite-difference Γ-point phonons with their ground state (44 atoms, 36 k-points, spin-polarised): 73 min on 16 vCPUs (AMD EPYC).", "r²SCAN+U single point with Berry-phase polarisation, 24 runs (44 atoms, 100 k-points, spin-polarised): 5.9 to 13 min each on 32 vCPUs (AMD EPYC), summing to 3.9 h.", "HSE06 single point (44 atoms, 18 k-points, spin-polarised): 29 min on 16 vCPUs (AMD EPYC).", "HSE06 DFPT permittivity and Born charges with their ground state (44 atoms, 18 k-points, spin-polarised): 7.8 h on 32 vCPUs (AMD EPYC).", "Together these used 401 vCPU-hours."]}}